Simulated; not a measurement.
{"formula": "TaMnFeGe", "space_group": "F-43m", "property": "Seebeck coefficient against doping and temperature", "of": {"carriers": "electrons"}, "method": {"name": "Boltzmann equation at a constant relaxation time, on HSE06's bands with spin–orbit coupling", "program": "The DFT code and BoltzTraP2 26.3.1", "known_error": "In our tests on 16 doped crystals with gaps under 1 eV in r²SCAN, it missed 66 measured coefficients by 20 μV/K in the median, and nine in ten by under 70. Our tests had bands that were fitted to HSE06's levels at fewer k-points."}, "notes": ["In an intermetallic compound of a transition metal, HSE06 can make the gap far too wide.", "Each mass is that of one parabolic band with as many electrons and the same conductivity or Seebeck coefficient.", "While one sign of carrier conducts, the coefficient depends on how the relaxation time changes with energy, and not on its length. The second set of values has scattering in proportion to the density of states, which in doped crystals missed measurements by more, nearly always falling short, and sometimes had the wrong sign.", "The highest power factor is sought among the dopings of 10¹⁷ to 10²¹ per cm³ that give the coefficient the carriers' own sign, and leave the Fermi level within 0.5 eV of the gap.", "Doping only moves the Fermi level in the static crystal's bands, which is crude at 10²¹ per cm³. Phonon drag and polarons are left out, and whether the crystal can be so doped or so heated isn't calculated.", "The remaining notes are on the crystal's structure and ground state.", "r²SCAN puts the magnetic metals Cr, Fe and Co too low in energy beside many of their compounds, so one that has been made can seem unstable, most of all where that element is among its competing phases.", "In an intermetallic compound, boride, carbide or silicide of a transition metal, the gap in r²SCAN can be too wide as well as too narrow."], "structure": {"cell": {"a": 5.872}, "sites": [["Ta", "4a", 0, 0, 0], ["Mn", "4c", 0.25, 0.25, 0.25], ["Fe", "4d", 0.75, 0.75, 0.75], ["Ge", "4b", 0.5, 0.5, 0.5]], "relaxed_in": "r²SCAN", "starting_structure": "a calculated one from the Open Quantum Materials Database"}, "values": {"net_doping_per_cm3": [1e+18, 1e+19, 1e+20, 1e+21], "seebeck_coefficient_microvolt_per_K": {"300 K": [-440, -247, -89, -17], "600 K": [-532, -335, -154, -34], "900 K": [-584, -389, -200, -60]}, "seebeck_coefficient_with_scattering_by_density_of_states_microvolt_per_K": {"300 K": [-393, -202, -56, 10], "600 K": [-479, -283, -107, 13], "900 K": [-528, -332, -145, 2]}, "conductivity_over_relaxation_time_1e18_per_ohm_m_s": {"300 K": [0.087, 0.86, 8.1, 53], "600 K": [0.081, 0.81, 7.7, 49], "900 K": [0.074, 0.73, 7.0, 43]}, "undoped_seebeck_coefficient_microvolt_per_K": {"600 K": -426, "900 K": -299}, "undoped_seebeck_coefficient_with_scattering_by_density_of_states_microvolt_per_K": {"600 K": -520, "900 K": -476}, "undoped_conductivity_over_relaxation_time_1e18_per_ohm_m_s": {"600 K": 4.4e-05, "900 K": 0.0044}, "undoped_carriers_of_each_sign_per_cm3": {"600 K": 370000000000000.0, "900 K": 4.2e+16}, "fermi_level_above_the_conduction_band_bottom_eV": {"300 K": [-0.07, 0.0, 0.11, 0.44], "600 K": [-0.19, -0.07, 0.09, 0.42], "900 K": [-0.34, -0.16, 0.05, 0.38]}, "conductivity_mass_in_electron_masses": {"300 K": [0.33, 0.33, 0.35, 0.53], "600 K": [0.35, 0.35, 0.37, 0.57], "900 K": [0.38, 0.38, 0.4, 0.66]}, "seebeck_mass_in_electron_masses": {"300 K": [0.66, 0.66, 0.67, null], "600 K": [0.67, 0.67, 0.68, 0.57], "900 K": [0.68, 0.68, 0.69, 0.68]}, "highest_power_factor_over_relaxation_time_1e10_W_per_m_K2_s": {"300 K": 6.9, "600 K": 18, "900 K": 30}, "doping_at_that_power_factor_per_cm3": {"300 K": 5e+19, "600 K": 1e+20, "900 K": 2e+20}, "seebeck_coefficient_at_that_power_factor_microvolt_per_K": {"300 K": -133, "600 K": -141, "900 K": -155}, "gap_of_these_bands_eV": 1.2}, "ground_state": {"method": "r²SCAN", "program": "dft", "energy_above_hull_meV_per_atom": 171, "magnetic_order": "none"}, "notes_on_the_results": {"notes": ["HSE06's levels were calculated at every k-point. A rough fit to them, from r²SCAN's bands, served only to choose the first of those k-points.", "The bands have a gap of 1.20 eV, against a gap of 0.52 eV in r²SCAN with spin–orbit coupling.", "Within 0.3 eV of their bottom, the conduction bands have minima at X (3 valleys). Valleys with a barrier of under 15 meV between them count as one. Where two bands cross, the interpolation can make the crossing look like a valley.", "The sums count the calculated bands' states within 1.2 eV of the band edges, with BoltzTraP2's limit on the Fermi function's argument (fd._FD_XMAX) set to 60. For the second set, our script finds the mean squared velocity at each energy in bins of 0.005 meV, on up to eight randomly shifted k-meshes.", "BoltzTraP2 interpolated the bands from 96 k-points that symmetry leaves distinct, and misses further points near the edges by about 1 meV. As a check, the sums were repeated with those further points in the interpolation, with other random shifts. That changes the given tables of Seebeck coefficients and conductivities by 4% or less, with a coefficient's size taken as at least 86 μV/K and at most 500. Any that it changes by over 10%, or doesn't give, is null, as is an axis's coefficient wherever its conductivity is. So is any mass or power factor that rests on one, or itself changes by over 10%, or whose best doping isn't settled.", "The undoped values hang on the gap, and the coefficient above all on the assumption that electrons and holes have the same relaxation time. At 600 and 900 K they hold only for a perfect crystal, since a real one's defects can outnumber so few carriers. At 300 K so few carriers cross the gap that they aren't given."]}, "run_times": {"this_property": ["r²SCAN+SOC single point with band energies, 7 runs (4 atoms, 7×7×7 k-mesh): from 8 s (bands at 12 k-points) to 14 s (bands at 60 k-points) on 4 vCPUs (AMD EPYC), summing to 69 s.", "Gaussian-process model of a hybrid's correction to the bands, 5 runs: 1 to 3 s each on 4 vCPUs, summing to 9 s.", "HSE06+SOC single point with band energies, 4 runs (4 atoms, 5×5×5 k-mesh, light settings): from 32 s (bands at 20 k-points) to 41 s (bands at 28 k-points) on 16 vCPUs, summing to 2.4 min.", "HSE06+SOC single point with band energies, 2 runs (4 atoms, 5×5×5 k-mesh, light settings): 42 s (bands at 3 k-points) and 3.2 min (bands at 152 k-points) on 16 vCPUs (Intel Xeon).", "BoltzTraP2, band interpolation and Boltzmann transport, 2 runs (4 atoms, 12 bands): 23 s (96 irreducible k-points) and 27 s (136 irreducible k-points) on 4 vCPUs (AMD EPYC).", "BoltzTraP2, band interpolation and search for valleys (4 atoms, 12 bands, 96 irreducible k-points): 6 s on 4 vCPUs (AMD EPYC).", "Together these used 1.8 vCPU-hours."]}}